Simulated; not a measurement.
{"formula": "Rb2MnSbF6", "space_group": "I4/mmm", "property": "magnetic ground state among collinear orders", "method": {"name": "r²SCAN+U (U = 1.7 eV on Mn)", "program": "dft", "known_error": "On oxides and halides with a U in our tests, it told rightly whether a magnet has a net moment or is an antiferromagnet in 158 of 184, missed measured ordered moments by 0.3 μB on average, and gave an order to 10 of 11 that really have none. Its competing phases and elements may have used any of our builds. Put on one zero, their energies agreed within 0.13 meV per atom in nine of ten, but about one magnetic run in fifty ended in another state."}, "notes": ["The moments are spins alone, and a site's is that within a sphere whose radius is about 0.4 of its atom's shortest bond.", "A label such as F2 counts that element's sites, in the structure's order.", "The values with spin–orbit coupling rest on a further run, with no atom moved and the spins started along c. All the others leave it out.", "In our tests on five chlorides and bromides, the gap in r²SCAN with a U was up to 1.5 eV too narrow. We have tested no fluoride, whose gap may be several eV too narrow."], "caution": "Some of these results are doubtful; see the notes after them.", "values": {"magnetic_order": "antiferromagnetic", "kind_of_order_is_decided_in_this_method": false, "net_moment_μB_per_formula_unit": 0.0, "site_moments_μB": {"Mn": [4.14, -4.14], "Sb": [0.17, -0.17], "F2": [0.04, -0.04]}, "with_spin_orbit": {"sizes_of_spin_moments_μB": {"Mn": 4.14, "Sb": 0.16}}, "without_it_on_the_same_k_points": {"sizes_of_spin_moments_μB": {"Mn": 4.14, "Sb": 0.17}}, "list_of_orders_from_another_structure_or_filling": [{"order": "parallel spins", "energy_meV_per_magnetic_atom": 0}, {"order": "spins opposed in 1/4 of the Mn–Mn pairs at 6.32 Å and half at 6.49 Å", "energy_meV_per_magnetic_atom": 5.6}, {"order": "the ground state's order (spins opposed in half of the Mn–Mn pairs at 6.32 Å and all at 6.49 Å)", "energy_meV_per_magnetic_atom": 21}, {"order": "spins opposed in all of the Mn–Mn pairs at 6.32 Å and none at 6.49 Å", "energy_meV_per_magnetic_atom": 52}]}, "structure": {"cell": {"a": 6.096, "c": 10.226}, "sites": [["Rb", "4d", 0, 0.5, 0.25], ["Mn", "2a", 0, 0, 0], ["Sb", "2b", 0, 0, 0.5], ["F", "4e", 0, 0, 0.1984], ["F", "8h", 0.2466, 0.2466, 0]], "relaxed_in": "r²SCAN+U (U = 1.7 eV on Mn)", "starting_structure": "a calculated one from the Alexandria database"}, "ground_state": {"method": "r²SCAN+U", "program": "dft", "energy_above_hull_meV_per_atom": 227}, "notes_on_the_results": {"notes": ["By their coarse meshes of k-points, the list's energies can be several meV off.", "The runs in the list of orders had another structure, spin state or filling of the orbitals than the ground state, so their energies don't measure the coupling of its spins.", "The crystal's relaxation moved far from the starting structure.", "The magnetic order is undecided, since the orders that were compared may have ended in different structures or states. The values are for the one that ends lowest. Spins are parallel out to 6.10 Å, and opposed in all of the Mn–Mn pairs at 6.69 Å and in none at 8.62 Å. The spins form alternating (001) layers, 5.1 Å apart. With its spins parallel, the net moment is 6.00 μB per formula unit, which counts the spin outside the spheres too.", "This is the lowest state found from seven collinear starts. The list's distances and energies, per Mn, are from rougher runs with fewer k-points, on the structure to which parallel spins first relaxed. With the two compared states relaxed and with the full k-points, this state lies 44 meV per Mn below parallel spins. The list leaves out further states, from +187 up.", "This order ends lower than in the list, after a relaxation that strains the crystal by up to 10.9% and shifts atoms by up to 0.24 Å.", "Parallel spins gain 776 meV per Mn on leaving the crystal's symmetry, under which the electrons share a degenerate level's orbitals equally. That comes from filling some of those orbitals rather than others, together with the distortion, and mostly from the filling if the atoms hardly move. The comparison of the orders allows for it.", "The spins lie far apart for so large a coupling. So the final difference probably comes from a distortion or a state that only one of the orders reached."]}}